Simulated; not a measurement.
{"formula": "Y3IrO6", "space_group": "R-3", "property": "point defect", "of": {"defect": "Ir on Y's site"}, "method": {"name": "r²SCAN supercell at one k-point, searched from several starting structures in PBEsol, relaxed in VASP, given its energies by single points in our DFT code, corrected for its size, and set against HSE06's band edges", "program": "VASP 6.6.1 for the supercells' structures, with our DFT code for their energies, our DFT code for the band edges and the permittivity, and pydefect 0.10.1 for the correction", "known_error": "This sort of defect wasn't checked systematically, but donors' levels deeper than 0.1 eV were 0.4 eV from measured ones on average, and anion vacancies' 0.6 eV; formation energies were 0.5 eV off for Schottky and Frenkel pairs, nearly all in halides, and a like calculation of neutral oxygen vacancies was 0.8 eV off. All those tests but the oxygen vacancies' had VASP's energies for the supercells, and not our DFT code's. The cells weren't relaxed again in our DFT code, which would usually change the energies only slightly. A capture's relaxation and emission peak are more sensitive to that."}, "notes": ["Charges from +2 to −4 were calculated, in a supercell of 60 atoms whose images lie 9.7 Å apart. There, at one mean-value k-point, away from Γ, VASP relaxed 29 defect structures with PBEsol, and then, with r²SCAN, the best at each charge that the defect held. A relaxation stops, often at its first step in the second functional, once it is predicted to gain under 4 meV more in the first or 8 meV in the second, and that gain is counted. One that runs out of steps may have up to 50 meV left. The size correction (after Kumagai and Oba) uses a static permittivity of 13.2 to 13.6 by axis.", "Where Ir has a partly filled d or f shell, its levels are less sure, since r²SCAN misplaces such a shell.", "The remaining notes are on the crystal's structure and ground state.", "In our tests on compounds of Rh, Ir, Pd, Pt or Au with oxygen or a halogen, the gap in r²SCAN was typically 30 to 50% narrower than HSE06's, which may itself be too wide.", "With spin–orbit coupling a gap in r²SCAN is usually too narrow, so it needn't be nearer the real one than the gap without."], "caution": "Some of these results are doubtful; see the notes after them.", "values": {"host_band_gap_eV": 3.85, "stable_charges": [1, 0, -1, -2, -4], "transition_levels": [{"charges": "+1/0", "above_valence_band_eV": 1.05, "below_conduction_band_eV": 2.8}, {"charges": "0/-1", "above_valence_band_eV": 1.15, "below_conduction_band_eV": 2.7}, {"charges": "-1/-2", "above_valence_band_eV": 1.96, "below_conduction_band_eV": 1.89}, {"charges": "-2/-4", "above_valence_band_eV": 2.63, "below_conduction_band_eV": 1.22}], "formation_energy_with_fermi_level_at_valence_band_top_eV": {"+1": 1.44, "0": 2.49, "-1": 3.64, "-2": 5.6, "-3": 8.59, "-4": 10.85}, "formation_energy_with_fermi_level_in_mid_gap_eV": 1.71, "growth_for_these_energies": {"favours_the_defect": "most", "chemical_potentials_from_elements_at_0_K_eV": {"Ir": 0.0, "Y": -7.44}, "in_equilibrium_with": ["the phases into which the crystal would decompose, in its place", "elemental Ir", "solid Y₂O₃ from the Materials Project", "solid Y₂Ir₂O₇ from the Materials Project"]}, "unpaired_electrons": {"+1": 1, "0": 2, "-1": 1, "-2": 0, "-4": 0}, "capture_of_a_carrier": {"charge_before": -2, "captures": "hole", "zero_phonon_line_eV": 1.96, "relaxation_energy_eV": null, "mean_phonon_energy_meV": null, "huang_rhys_factor": null, "classical_barrier_to_nonradiative_capture_eV": null, "emission_peak_if_radiative_eV": null, "emission_width_at_300_K_eV": null}}, "structure": {"cell": {"a": 9.669, "c": 9.996}, "sites": [["Y", "18f", 0.0464, 0.267, 0.1865], ["Ir", "3a", 0, 0, 0], ["Ir", "3b", 0, 0, 0.5], ["O", "18f", 0.0305, 0.197, 0.8939], ["O", "18f", 0.0366, 0.2094, 0.4017]], "relaxed_in": "r²SCAN", "starting_structure": "a calculated one from the Alexandria database"}, "ground_state": {"method": "r²SCAN", "program": "our DFT code", "energy_above_hull_meV_per_atom": 78, "magnetic_order": "none"}, "notes_on_the_results": {"notes": ["Aligned by the mean electrostatic potential, HSE06's valence-band top lies 0.87 eV below r²SCAN's, and its conduction-band bottom 0.56 eV above r²SCAN's, whose gap is 2.42 eV with the supercell's settings. These values leave out spin–orbit coupling, which narrows the ground state's gap by 0.21 eV. Unless it is said below, a deep level stays put while those edges move, so its depth changes by that edge's shift.", "The formation energies and levels are from single points in our DFT code with r²SCAN, at the same k-point, on the structures that VASP relaxed: the perfect cell's and the defect's at charges of +2, +1, 0, −1, −2, −3 and −4. The elements' energies are our DFT code's too, as the chemical potentials are. The structures, the spins, the orbitals that decide which states count and the relaxation that follows a capture are VASP's. So are r²SCAN's own gap and band edges above, and the energy by which the perfect crystal traps a carrier, which therefore compares only roughly with the energies here.", "The level (−2/−4) takes more than one electron at once (negative U), and there the charge −3 lies 0.37 eV higher.", "At a charge of 0, with two unpaired electrons and 53% of the atoms' spin on one Ir, it has 4 O at 2.00 to 2.08 Å, where Y had 6 O at 2.21 to 2.33 Å (of which 2 O are now 3.23 to 3.38 Å away), and lies 0.9 Å off the site. At a charge of −1, with one unpaired electron and 71% of the atoms' spin on one Ir, it has 4 O at 2.04 to 2.10 Å, where Y had 6 O at 2.21 to 2.33 Å (of which 2 O are now 3.26 to 3.42 Å away), and lies 1.0 Å off the site. At a charge of +1, with one unpaired electron and 70% of the atoms' spin on three Ir, it has 6 O at 2.03 to 2.21 Å, where Y had 6 O at 2.21 to 2.33 Å. At a charge of −2, it has 4 O at 2.07 to 2.14 Å, where Y had 6 O at 2.21 to 2.33 Å (of which 2 O are now 3.30 to 3.44 Å away), and lies 1.0 Å off the site. At a charge of −4, it has 4 O at 2.04 to 2.22 Å, where Y had 6 O at 2.21 to 2.33 Å (of which 2 O are now 3.05 to 3.53 Å away), and lies 0.8 Å off the site, and one O atom has moved 1.5 Å off its site.", "These energies put the crystal 78 meV per atom above its competing phases of other formulas, so it is taken as level with them, which narrows the chemical potentials' range or fixes them.", "At a charge of −2 the defect can capture a hole from the valence-band top, which frees 1.96 eV. The energy that the atoms then give to phonons is uncertain, since before they move the captured carrier may lie partly in a band, so it isn't given, and nor is what follows from it. Any error in HSE06's gap passes into these energies. Transitions within Ir's own d or f shells weren't calculated. The hole is taken from its band's edge, though by this method it first traps itself in this crystal, by 0.64 eV, which would lower the zero-phonon line by as much.", "With the Fermi level at the valence-band top, the formation energy is 2.79 eV at a charge of +2. By these runs that charge is never stable, and in a larger cell the defect may not keep it.", "O₂ is taken as no richer than at 1000 K and 1 bar, and all else is at 0 K. With the Fermi level less than 1.14 eV below the conduction-band bottom its energy is below zero, so it would form until it had pushed the Fermi level back. No growth is in equilibrium with so unstable a crystal. Its own atoms' chemical potentials are on average 0.08 eV higher than those that are used, and one element's may be many times that, which would shift the formation energies, but not the levels.", "The size correction reaches 2.0 eV, so the energy at a charge of −4 is less sure. By this method, the last electron at a charge of −4 is bound hardly more deeply, if at all, than one that traps itself in the perfect crystal, which gains 1.14 eV with its self-interaction avoided. So it may belong or pass to the host, and that charge may not be stable. The charge 0 is stable by only 0.05 eV, which is within this method's error, so it may not be stable at all. Each charge's spin was chosen at a k-point that splits degenerate levels, and in PBEsol unless another came close there, so a higher one may be the true one. An electron that might trap itself beside it wasn't sought. Only the nearest neighbours are listed, so longer bonds may be left out. In such a compound of Ir, HSE06's gap may be too wide as well as too narrow, and the levels' depths err with it. The edges' error also passes into the formation energies of charged states, and of those with a shallow or localised carrier."]}, "run_times": {"this_property": ["Our DFT code, r²SCAN single point, 9 runs: from 11 s (20 atoms, 54 k-points) to 82 s (60 atoms, 1 k-point, spin-polarised, charged cell) on 4 vCPUs (Intel Xeon), summing to 7.3 min.", "Our DFT code, HSE06 single point with band energies (20 atoms, 54 k-points, bands at 1 k-point): 72 s on 16 vCPUs (AMD EPYC).", "Our DFT code, r²SCAN single point with band energies (20 atoms, 81 k-points, bands at 4 k-points): 7 s on 4 vCPUs (AMD EPYC).", "Our DFT code, r²SCAN DFPT Γ-point phonons, permittivity and Born charges with their ground state (20 atoms, 54 k-points, further k-points of its own for the field's response): 2.7 min on 4 vCPUs (Intel Xeon 6975P-C).", "pydefect, finite-size charge corrections, 32 runs: 2 to 3 s each on 4 vCPUs (AMD EPYC), summing to 70 s.", "Its runs, timed or not, include those on the perfect crystal, and any on an element, but not those behind its hull of competing phases."]}}